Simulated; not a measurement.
{"formula": "YGe", "space_group": "Cmcm", "property": "a calculation that gave no result", "of": {"calculation": "a search for hops in a learned potential", "settings": {"ion": "Ge", "by": "interstitial"}}, "method": {"name": "a search for hops in a learned potential, for the crystal as relaxed in r²SCAN", "program": "UPET 0.3.1, and the DFT code"}, "structure": {"cell": {"a": 4.286, "b": 10.729, "c": 3.955}, "sites": [["Y", "4c", 0, 0.1384, 0.25], ["Ge", "4c", 0, 0.4152, 0.25]], "relaxed_in": "r²SCAN", "starting_structure": "a calculated one from the Materials Project"}, "ground_state": {"method": "r²SCAN", "program": "dft", "energy_above_hull_meV_per_atom": 0, "magnetic_order": "none"}, "notes_on_the_results": {"notes": ["No barrier is given for interstitial Ge, since the search in the learned potential failed to reach the saddle of a hop that may decide the barrier, and a second search, in PET-OMat, gave no sound path either. So DFT had no sound path to calculate. The search ran in the learned potential PET-MAD, in a supercell of 48 atoms that repeats every 10.7 Å, with the crystal's lattice held. The interstitial and its saddles were then relaxed again in a cell of 288 atoms (19.1 Å), whose energies are given. The interstitial can rest in several forms. Form A is at (0.00, 0.18, 0.75), with 2 Ge at 2.46 Å and 4 Y at 2.58 to 2.87 Å. Form B, which is 0.14 eV higher, is at (0.00, 0.71, 0.25), with 2 Ge at 2.49 Å and 4 Y at 2.61 to 2.67 Å. Energies are counted from the interstitial's lowest form. The interstitial's lowest hops are one from form A to form B, of 1.15 Å along b, with its saddle at 0.28 eV; one from form B to form B, in which 2 atoms move together, by 2.42 and 2.41 Å, at 0.68 eV; one from form B to form B, in which 2 atoms move together, by 3.20 and 2.41 Å, at 0.68 eV; one from form A to form B, of 2.93 Å, at 0.71 eV (0.87 in the smaller cell); one from form A to form B, in which 2 atoms move together, by 3.20 and 2.37 Å, at 0.71 eV. Of 40 candidate hops, 27 were followed to a saddle, and 11 of those proved to be several hops in a row. As the potential relaxes them, without DFT, the hops that it followed to a saddle cross the crystal along c at 0.68 eV, which is at best an upper limit. That figure doesn't count as a value. Halfway along, and roughly relaxed by the potential in the smaller cell, one hop whose saddle wasn't reached lies at 0.32 eV. The search broke down there, so that is no result. Its band had its highest image at 18.88 eV when given up, which is no result either. The search was then repeated with PET-OMat as the potential. As the potential relaxes them, without DFT, the hops that it followed to a saddle cross the crystal along c at 0.66 eV, which fails a check and may be far off. That figure doesn't count as a value. Halfway along, and roughly relaxed by the potential in the smaller cell, one hop whose saddle wasn't reached lies at 0.23 eV. The search broke down there, so that is no result. Its band had its highest image at 19.41 eV when given up, which is no result either. Every barrier, place, length and energy here, but the perfect crystal's, comes from structures that the learned potential relaxed and DFT didn't. Fixed settings of the search for hops, unless a run says otherwise: BFGS relaxes the defect's forms to 0.015 eV/Å or for 150 steps, whichever comes first. Each hop is first relaxed halfway along, in up to 5 of the roomiest ways past the atoms in between. Only hops that may bear on a barrier, and a few more, get a band, by one of those ways. Another way gets one only if its middle lies below that band's top, so a lower way can be missed. A band starts with 5 to 9 images between its ends, and has springs of 1 eV/Å² and the improved tangent. FIRE moves it to 0.3 eV/Å or for 25 steps, and then, with its top image climbing and looser limits for the others, to 0.04 eV/Å or for 80 steps. A band that passes a resting place is split there. A top image that hasn't settled is then moved on its own, by BFGS. A hop is given up if its ends relax to other places, if over 0.12 eV/Å is left on its top image, or if an atom jumps over 2.2 Å between images. In a larger cell BFGS relaxes each form and saddle to 0.01 eV/Å or for 110 steps, with a saddle kept from moving along its band. Any band still running 120 minutes into the search is stopped, and so is any relaxation at 180 minutes. Within one search, any second potential only recalculates the energies, with no atom moved, and its figures aren't given here."]}, "run_times": {"this_calculation": ["The learned potential PET-MAD, relaxations and nudged elastic bands for an interstitial's hops, then single points of the smaller cell in PET-OMat (49 atoms, at least 27 paths, minima and saddles relaxed again with 289 atoms): 57 min on 16 vCPUs (AMD EPYC).", "The learned potential PET-OMat, relaxations and nudged elastic bands for an interstitial's hops, then single points of the smaller cell in PET-MAD (49 atoms, at least 30 paths, minima and saddles relaxed again with 289 atoms): 88 min on 16 vCPUs (AMD EPYC).", "Together these used 39 vCPU-hours."]}}